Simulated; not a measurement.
{"formula": "ZrRu", "space_group": "Pm-3m", "property": "relaxed structure and ground state", "method": {"name": "HSEsol", "program": "dft", "in_general": "The crystal is relaxed with density functional theory in a plane-wave PAW code, using HSEsol, a hybrid of PBEsol with a quarter of exact exchange at short range, with spin. DFT starts from a learned potential's guess (PET-MAD or PET-OMat) where that lies near the starting structure, and from the starting structure too where the guess goes far. A few collinear magnetic orders are tried wherever a moment survives, and the relaxation keeps the starting symmetry unless such an order lowers it. All this is at 0 K, for perfectly ordered crystals, without zero-point energy, spin–orbit coupling, a Hubbard U or long-range dispersion forces. Here r²SCAN relaxes each crystal first and searches its magnetic orders. HSEsol then relaxes it again on a coarser k-mesh, and its energy is corrected to the usual mesh by the change that r²SCAN shows between the two. In HSE06, where we tested it, that leaves an error of about 2 meV per atom in an insulator, and up to 20 in a metal. Where both functionals give a crystal no moments and a gap of over 0.15 eV, and r²SCAN shows that the coarser mesh displaces its structure, that is corrected in the same way.", "caveats": ["HSEsol keeps HSE06's screening length, which HSE06's authors chose partly by its agreement with 13 solids' measured band gaps."]}, "notes": ["HSEsol began from r²SCAN's result, and ran on a coarser k-mesh. Its energy is corrected to the usual mesh by the change that r²SCAN shows between the two, which in a metal leaves it uncertain by 5 to 20 meV per atom."], "structure": {"cell": {"a": 3.225}, "sites": [["Zr", "1a", 0, 0, 0], ["Ru", "1b", 0.5, 0.5, 0.5]], "relaxed_in": "HSEsol", "starting_structure": "a measured one from the Crystallography Open Database", "before_relaxation": {"space_group": "Pm-3m", "cell": {"a": 3.25}, "sites": [["Zr", "1a", 0, 0, 0], ["Ru", "1b", 0.5, 0.5, 0.5]]}}, "values": {"volume_Å3_per_atom": 16.77, "density_g_per_cm3": 9.52, "formation_energy_eV_per_atom": -0.872, "band_gap_eV": 0.0, "magnetic_order": "none"}, "measured": ["Measured at an unlisted temperature: a = 3.250 Å (Zeitschrift für Metallkunde 54, 455, 1963; COD 1539013). The relaxed volume is 2.3% smaller."], "notes_on_the_results": {"notes": ["Relaxed ZrRu: space group Pm-3m, 2 atoms in the primitive cell, 16.77 Å³ per atom, 9.52 g/cm³", "Neighbours: Zr has 8 Ru at 2.79 Å and 6 Zr at 3.23 Å. Ru has 8 Zr at 2.79 Å and 6 Ru at 3.23 Å.", "Formation energy: −0.872 eV per atom, from ω-Zr (space group P6/mmm; HSEsol puts this form 12 meV per atom lower than hcp Zr) and hcp Ru (space group P6_3/mmc).", "Magnetism: no moments. No lower state with moments came from a search in r²SCAN, or from a start with high spins in HSEsol.", "r²SCAN had relaxed the crystal to 17.31 Å³ per atom.", "Band gap (HSEsol): none, so it is a metal."]}, "run_times": {"this_calculation": ["r²SCAN single point, 6 runs (2 atoms): from 1 s (1,458 k-points, light settings) to 5 s (1,458 k-points, spin-polarised, light settings) on 4 vCPUs, summing to 18 s.", "r²SCAN relaxation, 3 runs (2 atoms): from 16 s to 39 s (both of those: 2,916 k-points, spin-polarised, 5 steps) on 4 vCPUs, summing to 77 s.", "HSEsol single point, 3 runs (2 atoms, 1,372 k-points): from 72 s to 96 s (spin-polarised) on 16 vCPUs (Intel Xeon), summing to 4.3 min.", "HSEsol relaxation (2 atoms, 1,372 k-points, 5 steps): 2.7 min on 16 vCPUs (Intel Xeon).", "Together these used 2.0 vCPU-hours."]}}